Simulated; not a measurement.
{"step": "Mo(NH)I4* → Mo(HI)NI3*", "face": "β-Mo₂N(001)", "about": "Part of a network of reactions for the thermal atomic layer deposition of Mo2N on itself. The slab was cut from the crystal at rev-vdW-DF2's lattice (a = 4.244, c = 7.987 Å), and is 10.3 Å thick, with its lowest 67% of atoms held and Mo and N outermost. In rev-vdW-DF2 it had the lowest surface energy of 12 endings with the film's own formula, of 8 low-index faces that aren't polar, each in its smallest cell. In rev-vdW-DF2's tests of this slab with Cl, CO and an adatom, a finer k-mesh than the energies' moved an energy of adsorption by up to 0.03 eV (1.3%), a wider cell (where the site was the same) by 0.01 eV (0.4%), and more held layers by 0.01 eV (0.6%), where the percentages are of those energies' mean size. In rev-vdW-DF2 3.5% of the bulk crystal's phonon modes are imaginary, down to 125i cm⁻¹, so it may distort, though this slab didn't. By that functional's static energies this ending would take up more N wherever the film is stable, so a lone fragment here binds to a face that would probably be partly covered. Vibrations are taken on a rigid slab, so by the reduced mass the stretch of a bond to one of its N, other than H's, can be a quarter or more too low. The film is taken to be this form of the crystal, though it may grow in another, or be amorphous.", "method": "Plane-wave PAW DFT in our DFT code. rev-vdW-DF2 made the structures and vibrations, from starts that learned potentials proposed, and r²SCAN+rVV10, optB88-vdW and RPBE are single points on those structures. optB88-vdW is close kin to rev-vdW-DF2, so their agreement shows little, and RPBE has no dispersion, so it binds large fragments too weakly. A star marks what is adsorbed. Each fragment is alone in its cell on a clean face, where a film that grows is crowded and rough. Energies are electronic, with no zero-point energy unless they say so. The slab is Mo72N36, with its lowest 72 atoms held, in a cell of 1.08 nm² by 27.5 Å, with a dipole correction. Its k-mesh is 2×2 shifted for structures and 3×3 shifted for energies, which are extrapolated from a Gaussian smearing of 0.2 eV. Each energy had a search for lower electronic states. rev-vdW-DF2's also tested for a magnet, and the other methods have spin only where it found one. Reactants and products are each at their lowest found, and apart, from runs that aren't among those timed here.", "search": "The learned potential PET-MAD began 36 scans and 80 guesses with the bonds half made, and refined the lowest.", "known_errors": ["Against 9 binding energies of H, O and small molecules on Ru, Rh and Ir, derived from measurements, the mean absolute error was 0.33 eV (29% of the mean size) in rev-vdW-DF2, 0.49 (43%) in r²SCAN+rVV10, 0.33 (29%) in optB88-vdW and 0.29 (25%) in RPBE. In rev-vdW-DF2, all of them were too strong. RPBE's error is mostly that of NH₃ and two alkanes, which it binds too weakly or not at all. In rev-vdW-DF2, 7 differences between them of over 0.2 eV (0.61 on average) were 25% off, and 100% had the right sign. So rev-vdW-DF2 missed our pass mark (0.2 eV and 25%, with differences under 50% off and 85% right in sign). Trends between faces are barely tested. No measured case had a halogen, a precursor or a large ligand, or was on Mo or a compound.", "In all 26 whole reactions that were checked against tabulated enthalpies (of metal halides, carbonyls and RuO₄), all four methods put the way from the gaseous precursor to the film too far uphill, by a mean 1.6 to 1.9 eV a molecule (47% to 57% of the mean size). Their spread doesn't show this error, and how it's shared among the steps is unknown.", "A random 162 steps were searched again on PET-MAD alone, about three times as hard and from another seed. In rev-vdW-DF2 its top was over 0.1 eV lower (about 14% of a typical barrier) in 24, and that much higher in 11. Only 10 of the lower ones were converged saddles that lead to the products, and those were at most 0.5 eV lower.", "As a test of the program alone, VASP made r²SCAN+rVV10 single points on the same structures for 1099 steps of smaller fragments without spin. Its barriers differed from our DFT code's by a mean 0.004 eV (0.6% of their mean size), and by at most 0.03."], "outcome": "Its barrier is unknown, which doesn't show that the step is slow. The search with the potential found no path from these reactants to these products.", "reaction_energy_eV": {"rev-vdW-DF2": 1.88, "r²SCAN+rVV10": 1.92, "optB88-vdW": 1.81, "RPBE": 1.66, "range": "0.26 eV, 14% of their mean size (0.11 eV without RPBE)", "signs": "agree"}, "doubts": ["Some of these results are doubtful; see the notes after them."], "notes_on_the_results": {"doubts": ["Mo(NH)I4* has a pose 0.70 eV lower in rev-vdW-DF2 that counts as broken, though its Mo–I distance is only 3.69 Å, so its energy depends on where a bond is taken to end.", "Mo(HI)NI3* is 0.10 eV higher in rev-vdW-DF2 in the lowest pose found with no bond past the usual limit."]}, "run_times": ["a search for a fragment's poses with the learned potential PET-MAD (115 atoms): 1,310 s on 16 vCPUs (Intel Xeon).", "a search for a step's saddles with the learned potential PET-MAD (115 atoms): 1,955 s on 16 vCPUs (AMD EPYC)."]}